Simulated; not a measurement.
{"formula": "SnP", "space_group": "I4mm", "property": "Mössbauer parameters", "of": {"nucleus": "119Sn"}, "method": {"name": "r²SCAN", "program": "dft", "known_error": "In our tests its isomer shifts missed 27 measured ones by 0.12 mm/s on average, and its splittings were typically a quarter off, and too large for tin(II)."}, "notes": ["The parameters are for atoms at rest. The splitting has the sign of eQVzz, for the excited nucleus's tabulated quadrupole moment Q of −132 mb (Stone, IAEA, INDC(NDS)-0833, 2021).", "The isomer shift is against CaSnO₃ or SnO₂, from the density at the nucleus by a straight line that is fitted to measured shifts. How well it ranks similar crystals hasn't been tested.", "Spin–orbit coupling is left out, which can move the gradients at and beside Sn. In our tests it moved some heavy elements' by next to nothing, and Bi's in Bi₂Se₃ by over half.", "The remaining notes are on the crystal's structure and ground state.", "The measured crystal that matches it was made under high pressure, and may be only metastable at normal pressure.", "A real form can lie above another if it is made at high pressure or temperature. DFT can also misrank two forms, as r²SCAN puts rutile above anatase, and hcp Co above bcc."], "caution": "The crystal's structure or ground state is in some doubt; see the notes after the results.", "structure": {"cell": {"a": 3.835, "c": 6.092}, "sites": [["Sn", "2a", 0, 0, 0], ["P", "2a", 0, 0, 0.4282]], "relaxed_in": "r²SCAN", "starting_structure": "a measured one from the Crystallography Open Database"}, "values": {"sites": {"Sn": {"isomer_shift_mm_per_s": 2.37, "quadrupole_splitting_mm_per_s": 0.24, "Vzz_1e21_V_per_m2": -2.9, "asymmetry": 0, "Vzz_axis": "along c (towards a neighbouring P)"}}}, "ground_state": {"method": "r²SCAN", "program": "dft", "energy_above_hull_meV_per_atom": 41, "magnetic_order": "none"}, "notes_on_the_results": {"notes": ["By Löwdin's projections, Sn's valence shell holds 1.51 s and 2.12 p electrons, of which the p orbital along the axis of Vzz holds 0.72 electrons, and the two across it 0.70 each on average. These counts move charge from anions to cations, so they compare only between sites with like neighbours, and to about 0.03 electron. So small an imbalance says little about the gradient. In a few test crystals an s electron was worth about +3.6 mm/s of shift, and a p electron −0.4.", "The remaining notes are on the crystal's structure and ground state.", "The crystal lies 41 meV per atom above another structure of this formula, one from our own calculations in space group P-3."]}, "run_times": {"this_property": ["r²SCAN single point with electric field gradients, 2 runs (2 atoms): 9 s (21×21×21 k-mesh) and 24 s (29×29×29 k-mesh) on 4 vCPUs.", "r²SCAN single point (2 atoms, 17×17×17 k-mesh): 6 s on 4 vCPUs (AMD EPYC).", "Together these used 2.6 vCPU-minutes."]}}